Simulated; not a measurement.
{"formula": "CsMnAs", "space_group": "P4/nmm", "property": "infrared spectrum", "method": {"name": "r²SCAN+rVV10, from the harmonic vibrations at Γ and the Born charges, with those charges from Berry phases, and with the electronic permittivity in HSE06", "program": "dft", "known_error": "In our tests of r²SCAN on 200 measured infrared and Raman lines of 41 crystals, half of the frequencies were within 1.6% and nine in ten within 7%, soft ones worst, but no intensity was compared with a measurement; none of those tests was on a magnet."}, "notes": ["In our tests HSE06's electronic permittivity was 5% below the measured one in MnO, and 7 to 25% below PBEsol+U's in four oxides.", "By symmetry, the optical modes are 2A1g + B1g + 3Eg, seen in Raman spectra alone; and 2A2u + 2Eu, seen in infrared spectra alone.", "Only a few kinds of bond are examined in naming a mode's motion, so it may also stretch others.", "The lines are at their harmonic, transverse frequencies. Stability away from Γ wasn't calculated. Intensities are areas, averaged over directions and for a mole of the formula as it's written. A relative one has the largest as 100, and is null where symmetry forbids the line. Brackets give the direction of the field that is absorbed. Only the main shares of the kinetic energy are given.", "The remaining notes are on the crystal's structure and ground state.", "Without a U, the gap in r²SCAN+rVV10 of a compound with moments on an open d shell can be several times too narrow.", "r²SCAN+rVV10 can choose the wrong magnetic order, or give one to a crystal that really has none."], "structure": {"origin_choice": 2, "cell": {"a": 4.388, "c": 8.78}, "sites": [["Cs", "2c", 0.25, 0.25, 0.3536], ["Mn", "2a", 0.75, 0.25, 0], ["As", "2c", 0.25, 0.25, 0.8412]], "relaxed_in": "r²SCAN+rVV10", "starting_structure": "a calculated one from the Materials Project"}, "values": {"infrared_active_lines": 4, "strongest_line_cm-1": 199, "its_intensity_km_per_mol": 314, "total_intensity_km_per_mol": 390, "highest_polar_longitudinal_frequency_cm-1": 229, "lines": [{"frequency_cm-1": 62, "symmetry": "Eg", "relative_intensity": null, "raman_active": true, "kinetic_energy": "Cs 95%"}, {"frequency_cm-1": 80, "symmetry": "Eu (⊥ c)", "relative_intensity": 9, "raman_active": false, "kinetic_energy": "Cs 49%, Mn 26%, As 24%"}, {"frequency_cm-1": 80, "symmetry": "A1g", "relative_intensity": null, "raman_active": true, "kinetic_energy": "Cs 96%"}, {"frequency_cm-1": 92, "symmetry": "A2u (∥ c)", "relative_intensity": 10, "raman_active": false, "kinetic_energy": "Cs 49%, As 34%, Mn 17%"}, {"frequency_cm-1": 113, "symmetry": "Eg", "relative_intensity": null, "raman_active": true, "kinetic_energy": "As 57%, Mn 39%"}, {"frequency_cm-1": 157, "symmetry": "B1g", "relative_intensity": null, "raman_active": true, "kinetic_energy": "Mn 100%", "motion": "stretches Mn–As"}, {"frequency_cm-1": 163, "symmetry": "A1g", "relative_intensity": null, "raman_active": true, "kinetic_energy": "As 96%"}, {"frequency_cm-1": 199, "symmetry": "Eg", "relative_intensity": null, "raman_active": true, "kinetic_energy": "Mn 61%, As 39%", "motion": "stretches Mn–As"}, {"frequency_cm-1": 199, "symmetry": "Eu (⊥ c)", "relative_intensity": 100, "raman_active": false, "kinetic_energy": "Mn 53%, As 47%", "motion": "stretches Mn–As"}, {"frequency_cm-1": 224, "symmetry": "A2u (∥ c)", "relative_intensity": 6, "raman_active": false, "kinetic_energy": "Mn 62%, As 37%", "motion": "stretches Mn–As"}]}, "ground_state": {"method": "r²SCAN+rVV10", "program": "dft", "energy_above_hull_meV_per_atom": 0, "magnetic_order": "antiferromagnetic"}, "notes_on_the_results": {"notes": ["The Born charges, as means over directions and each element's atoms, are 1.25 for Cs, 1.21 for Mn and −2.47 for As. A line's dipole needn't follow from the mean Born charges, since their principal values run from 0.26 to 1.69 for Mn and from −2.90 to −1.60 for As."]}, "run_times": {"this_property": ["r²SCAN+rVV10 finite-difference Γ-point phonons with their ground state (12 atoms, 64 k-points, spin-polarised): 1.9 min on 16 vCPUs (Intel Xeon).", "r²SCAN+rVV10 single point with Berry-phase polarisation, 9 runs (12 atoms, 243 k-points, spin-polarised): 15 to 95 s each on 16 vCPUs (Intel Xeon), summing to 8.8 min.", "HSE06 single point (12 atoms, 32 k-points, spin-polarised): 28 s on 16 vCPUs (Intel Xeon).", "HSE06 DFPT permittivity and Born charges with their ground state (12 atoms, 32 k-points, 576-point k-mesh for the field's response in a reduced basis, 9-point k-mesh for the exact exchange in that response, spin-polarised): 61 min on 32 vCPUs (Intel Xeon).", "Together these used 36 vCPU-hours."]}}